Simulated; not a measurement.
{"formula": "Cr2Ni6Ru", "space_group": "C2/m", "property": "Mössbauer parameters", "of": {"nucleus": "99Ru"}, "method": {"name": "r²SCAN", "program": "dft", "known_error": "In our tests its isomer shifts missed 11 measured ones by 0.06 mm/s on average, of a range of 1.9."}, "notes": ["The parameters are for atoms at rest. Velocities are for the γ ray of 89.4 keV. The coupling is eQVzz, for the excited level's tabulated quadrupole moment Q of +231 mb (Stone, IAEA, INDC(NDS)-0833, 2021).", "The hyperfine field rests on the calculated magnetic order, leaves out its orbital and dipolar parts, which can be as large, and isn't given as a value. In our tests on two oxides, with parallel spins, it was 0.9 and 2.9 times the measured one.", "The isomer shift is against Ru metal, from the density at the nucleus by a straight line that is fitted to the measured shifts of 11 sites. Four of those are complex ions, which we calculated in salts of our own choice. We haven't compared this nucleus's calculated couplings with measured ones.", "The gradients are those of the magnetic state, whose order, uneven filling of the orbitals or slight distortion can give a site a gradient or an asymmetry that the structure's symmetry forbids.", "The remaining notes are on the crystal's structure and ground state.", "r²SCAN puts the magnetic metals Cr, Fe and Co too low in energy beside many of their compounds, so one that has been made can seem unstable, most of all where that element is among its competing phases.", "r²SCAN can give a metal moments that are too large, or that the real one lacks, and can choose the wrong order."], "caution": "The crystal's structure or ground state is in some doubt; see the notes after the results.", "structure": {"cell": {"a": 10.78, "b": 3.553, "c": 5.639, "beta": 108.65}, "sites": [["Cr", "4i", 0.4436, 0, 0.6699], ["Ni", "4i", 0.1146, 0, 0.6682], ["Ni", "4i", 0.2252, 0, 0.3334], ["Ni", "4i", 0.3286, 0, 0.9989], ["Ru", "2a", 0, 0, 0]], "relaxed_in": "r²SCAN", "starting_structure": "a calculated one from the Alexandria database"}, "values": {"sites": {"Ru": {"isomer_shift_mm_per_s": 0.1, "quadrupole_coupling_mm_per_s": -0.39, "Vzz_1e21_V_per_m2": -5.09, "asymmetry": 0.34, "Vzz_axis": "at 87° to its shortest bond (to Cr)", "contact_hyperfine_field_T": null}}}, "ground_state": {"method": "r²SCAN", "program": "dft", "energy_above_hull_meV_per_atom": 53, "magnetic_order": "antiferromagnetic"}, "notes_on_the_results": {"notes": ["At Ru the calculation gives a contact hyperfine field of size 3.9 T.", "By Löwdin's projections, Ru's d orbitals hold 7.38 electrons, and dxy + dx²−y² − (dxz + dyz)/2 − dz² is +0.01, with z along the axis of Vzz. These counts move charge from anions to cations, so they compare only between sites with like neighbours, and to about 0.03 electron. A positive imbalance makes Vzz more positive, but uneven p orbitals, which aren't counted, often outweigh it.", "The remaining notes are on the crystal's structure and ground state.", "The ground state leaves out spin–orbit coupling, which is strong on Ru, and can change or remove the moments, and with them the order and any gap."]}, "run_times": {"this_property": ["r²SCAN single point with electric field gradients, 2 runs (18 atoms, spin-polarised): 2.6 min (540 k-points) and 4.9 min (972 k-points) on 16 vCPUs (AMD EPYC).", "r²SCAN single point (18 atoms, 540 k-points, spin-polarised): 3.2 min on 16 vCPUs (AMD EPYC).", "Together these used 2.8 vCPU-hours."]}}